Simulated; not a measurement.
{"formula": "USb2S6", "space_group": "C2/m", "property": "band gap", "method": {"name": "HSE06, without phonons or spin–orbit coupling, but for the values that name the coupling", "program": "dft", "known_error": "In our three tests on gaps that end in an empty f level, HSE06 without spin–orbit coupling lay 0 to 1.1 eV above the measured optical gap."}, "notes": ["HSE06's band edges were sought on its k-mesh, at points where the ground state's bands lie at or near their edges, and where its own levels pointed to a narrower gap. So a place that symmetry doesn't fix is usually taken from those bands, and is only rough.", "The change that spin–orbit coupling makes to the gap is from HSE06 made self-consistent with it.", "Coordinates of k are in the reciprocal axes of the conventional cell.", "The remaining notes are on the crystal's structure and ground state.", "The ground state's two gaps alone don't show whether spin–orbit coupling has inverted the bands."], "structure": {"cell": {"a": 17.676, "b": 3.93, "c": 6.773, "beta": 94.27}, "sites": [["U", "2a", 0, 0, 0], ["Sb", "4i", 0.3406, 0, 0.5602], ["S", "4i", 0.1337, 0, 0.1549], ["S", "4i", 0.2118, 0, 0.6845], ["S", "4i", 0.4687, 0, 0.2257]], "relaxed_in": "r²SCAN+rVV10", "starting_structure": "a calculated one from the Alexandria database"}, "values": {"band_gap_eV": 1.07, "gap_type": "indirect", "valence_top_at": "Γ", "conduction_bottom_at": "zone-boundary point k = (0.5, 0.5, −0.5)", "least_direct_gap_eV": 1.38, "least_direct_gap_at": "near k = (0, 0.5, 0.5)", "band_gap_with_spin_orbit_eV": 0.83, "least_direct_gap_with_spin_orbit_eV": 1.13}, "ground_state": {"method": "r²SCAN+rVV10", "program": "dft", "energy_above_hull_meV_per_atom": 125, "band_gap_eV": 0.56, "band_gap_with_spin_orbit_eV": 0.33, "magnetic_order": "none"}, "run_times": {"this_property": ["HSE06 single point with band energies, 3 runs (9 atoms, bands at 7 k-points): from 87 s (48 k-points) to 3.5 min (80 k-points) on 16 vCPUs (Intel Xeon), summing to 6.5 min.", "HSE06+SOC single point with band energies (9 atoms, 48 k-points, bands at 1 k-point): 6.6 min on 16 vCPUs (AMD EPYC).", "Together these used 3.5 vCPU-hours."]}}